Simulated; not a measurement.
{"formula": "Fe2TcCl8", "space_group": "C2/m", "property": "band gap", "method": {"name": "HSE06, without phonons or spin–orbit coupling", "program": "dft", "known_error": "In our tests on 44 magnetic insulators of 3d metals, HSE06 missed the measured gap, mostly an edge of absorption, by 0.7 eV on average, and was usually too wide."}, "notes": ["Whether the gap is direct is judged in the zone of the magnetic cell, which is twice as large as the crystal's primitive cell and folds its bands.", "An atomic sphere holds only a third to three quarters of a 4d or 5d ion's spin.", "The remaining notes are on the crystal's structure and ground state.", "r²SCAN+U+rVV10 can choose the wrong magnetic order, or give one to a crystal that really has none."], "caution": "The crystal's structure or ground state is in some doubt; see the notes after the results.", "values": {"band_gap_eV": 1.64, "gap_type": "indirect", "least_direct_gap_eV": 1.69, "sizes_of_the_largest_moments_within_atomic_spheres_μB": {"Fe": 3.47, "Tc": 2.08}}, "structure": {"cell": {"a": 13.226, "b": 6.961, "c": 5.985, "beta": 90.97}, "sites": [["Fe", "4i", 0.1651, 0, 0.4205], ["Tc", "2a", 0, 0, 0], ["Cl", "4i", 0.1564, 0, 0.8116], ["Cl", "4i", 0.3239, 0, 0.3254], ["Cl", "8j", 0.0644, 0.2413, 0.2423]], "relaxed_in": "r²SCAN+U+rVV10 (U = 2.5 eV on Fe)", "starting_structure": "a calculated one from the Alexandria database"}, "ground_state": {"method": "r²SCAN+U+rVV10", "program": "dft", "energy_above_hull_meV_per_atom": 101, "band_gap_eV": 1.17, "magnetic_order": "antiferromagnetic"}, "notes_on_the_results": {"notes": ["The remaining notes are on the crystal's structure and ground state.", "The crystal's relaxation moved far from the starting structure."]}, "run_times": {"this_property": ["HSE06 single point with band energies (22 atoms, 18 k-points, bands at 5 k-points, spin-polarised): 2.6 min on 16 vCPUs (Intel Xeon).", "HSE06 single point with band energies (22 atoms, 18 k-points, bands at 5 k-points, spin-polarised): 83 s on 32 vCPUs (Intel Xeon).", "PBEsol+U single point, 2 runs (22 atoms, 12 k-points, spin-polarised): 20 to 38 s each on 4 vCPUs (Intel Xeon).", "PBEsol+U search for the lowest filling of the orbitals (22 atoms, 12 k-points, spin-polarised, light settings): 2.9 min on 4 vCPUs (Intel Xeon).", "Together these used 1.7 vCPU-hours."]}}